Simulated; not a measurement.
{"formula": "MgCdTe2", "space_group": "Cm", "property": "point defect", "of": {"defect": "Yb on Cd's site", "site": ["Cd", "2a", 0.5011, 0, 0.5003]}, "method": {"name": "r²SCAN+rVV10 supercell at one k-point, searched from several starting structures in PBEsol, corrected for its size, and set against HSE06's band edges", "program": "VASP 6.6.1, with our DFT code for the band edges and the permittivity, and pydefect 0.10.1 for the correction", "known_error": "Levels of a 4f shell weren't checked against measurement, but in r²SCAN Eu's lay 1.1 and 2.9 eV nearer the valence band, in two crystals, than an empirical model of spectra puts them; formation energies were 0.5 eV off for Schottky and Frenkel pairs, nearly all in halides, and a like calculation of neutral oxygen vacancies was 0.8 eV off."}, "notes": ["Charges from +2 to −2 were calculated, in a supercell of 48 atoms whose images lie 12.1 Å apart. There, at one mean-value k-point, away from Γ, VASP relaxed 15 defect structures with PBEsol, and then, with r²SCAN+rVV10, the best at each charge that the defect held. A relaxation stops, often at its first step in the second functional, once it is predicted to gain under 4 meV more in the first or 8 meV in the second, and that gain is counted. One that runs out of steps may have up to 50 meV left. The size correction (after Kumagai and Oba) uses a static permittivity of 8.6 to 8.7 by axis. Of two sites it is on the one that is lowest at a charge of 0, by 0.00 eV in PBEsol. Its other charges were started only there, and on another site its levels may differ.", "An electron that might trap itself beside it wasn't sought. Only the nearest neighbours are listed, so longer bonds may be left out.", "The remaining notes are on the crystal's structure and ground state.", "The gap in r²SCAN+rVV10 is typically 20 to 30% too narrow, by our tests.", "With spin–orbit coupling a gap in r²SCAN+rVV10 is usually too narrow, so it needn't be nearer the real one than the gap without."], "caution": "Some of these results are doubtful; see the notes after them.", "structure": {"cell": {"a": 15.197, "b": 4.586, "c": 7.92, "beta": 100.07}, "sites": [["Mg", "2a", 0, 0, 0], ["Mg", "2a", 0.2507, 0, 0.7508], ["Cd", "2a", 0.5011, 0, 0.5003], ["Cd", "2a", 0.7504, 0, 0.2471], ["Te", "2a", 0.065, 0, 0.6922], ["Te", "2a", 0.3123, 0, 0.4398], ["Te", "2a", 0.5613, 0, 0.1826], ["Te", "2a", 0.814, 0, 0.9322]], "relaxed_in": "r²SCAN+rVV10", "starting_structure": "a calculated one from the Alexandria database"}, "values": {"stable_charges": null, "transition_levels": null, "formation_energy_with_fermi_level_at_valence_band_top_eV": null, "formation_energy_with_fermi_level_in_mid_gap_eV": null}, "ground_state": {"method": "r²SCAN+rVV10", "program": "our DFT code", "energy_above_hull_meV_per_atom": 2, "magnetic_order": "none"}, "notes_on_the_results": {"notes": ["The band edges are HSE06's, by our DFT code, 2.4 eV apart. Aligned by the mean electrostatic potential, HSE06's valence-band top lies 0.25 eV below r²SCAN+rVV10's, and its conduction-band bottom 0.10 eV above r²SCAN+rVV10's, whose gap is 2.04 eV with the supercell's settings. These values leave out spin–orbit coupling, which narrows the ground state's gap by 0.25 eV. Unless it is said below, a deep level stays put while those edges move, so its depth changes by that edge's shift.", "The defect's levels aren't settled, since at a charge of +2 a run didn't finish or didn't settle.", "The study goes on without counting those runs of the defect, so none of the numbers below is settled. That leaves no calculated state at a charge of +2, though one there may be stable. It may lie far lower, so any formation energy below may be far too high, and any charge beyond those that were calculated is a guess. The states that are counted give no level in the gap.", "At a charge of 0, it has 4 Te at 2.97 Å, where Cd had 4 Te at 2.83 Å.", "Formation energy, not settled: 1.10 eV with the Fermi level in mid-gap (1.10 eV at the valence-band top and 1.10 eV at the conduction-band bottom), under the conditions of growth that favour the defect most, with chemical potentials, counted from the elements at 0 K, of −2.65 eV for Yb and 0.00 eV for Cd, in equilibrium with solid CdTe from the Materials Project and solid YbTe from the Materials Project. These energies put the crystal 2 meV per atom above its competing phases of other formulas, which is within the functional's error, so it is taken as level with them, which narrows the chemical potentials' range or fixes them.", "At a charge of +2 and 0 at least one starting structure didn't settle, or rearranged the whole cell, and is left out. Where Yb has a partly filled d or f shell, its levels are less sure, since r²SCAN misplaces such a shell. Spin–orbit coupling is left out, though it is strong in the f shell of Yb. Not every starting structure settled in the search for a distortion that traps a hole at a charge of 0, so a lower state at a charge of +1 may have been missed."]}, "run_times": {"this_property": ["Our DFT code, r²SCAN single point, 2 runs (8 atoms): 9 s (36 k-points) and 25 s (128 k-points) on 4 vCPUs.", "Our DFT code, r²SCAN single point with band energies (8 atoms, 36 k-points, bands at 100 k-points): 13 s on 16 vCPUs (AMD EPYC).", "Our DFT code, r²SCAN single point with band energies, 4 runs (8 atoms): from 8 s (36 k-points, bands at 10 k-points) to 24 s (80 k-points, bands at 4 k-points) on 4 vCPUs (AMD EPYC), summing to 51 s.", "Our DFT code, HSE06 single point with band energies (8 atoms, 36 k-points, bands at 1 k-point): 64 s on 16 vCPUs (AMD EPYC).", "Our DFT code, r²SCAN DFPT Γ-point phonons, permittivity and Born charges with their ground state (8 atoms, 72 k-points, further k-points of its own for the field's response): 1.8 min on 16 vCPUs (AMD EPYC).", "pydefect, finite-size charge corrections, 14 runs: 2 to 4 s each on 4 vCPUs (AMD EPYC), summing to 41 s.", "Its runs, timed or not, include those on the perfect crystal, and any on an element, but not those behind its hull of competing phases."]}}